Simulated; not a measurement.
{"formula": "Ag2MnP2S6", "space_group": "C2/c", "property": "phonon spectrum", "method": {"name": "harmonic phonons by finite displacements in r²SCAN+rVV10", "program": "The DFT code for the forces and phonopy 4.13 for the interpolation, with our own scripts for the force constants and sums", "known_error": "In our tests of r²SCAN on magnetic insulators, mostly with a U, the highest optical frequency at Γ, without any longitudinal shift, was typically 1% from the measured one and at worst 35% (17 crystals), and the entropy, which lacks the spins' part, up to 22% too low (4)."}, "notes": ["The force constants are from frozen waves at 6 distinct wavevectors, on a superlattice that is at least 12 Å across.", "The LO–TO splitting is from Born charges and ε∞ found by perturbation theory with PBEsol+U, on the crystal as relaxed in PBEsol+U, with a U of 3.9 eV on Mn, so the longitudinal modes and the highest frequency are less sure than the rest.", "The optical frequencies at Γ are without the shift of the longitudinal modes.", "The sums over the modes are given whether or not the crystal survives to each temperature, and leave out anharmonicity, thermal expansion and the spins' part.", "An instability between the calculated wavevectors could be missed, as could a weak one to a uniform strain.", "The Debye temperature is that of a Debye spectrum with the same mean frequency, and can lie far from the usual one, which rests on the sound waves.", "The dispersion's lines are in the reciprocal axes of the conventional cell, and run from Γ up to the wave that doubles the primitive cell. A point with * is interpolated, which is least sure for the lowest branches, and can make a real mode imaginary. At ζ = 0 the longitudinal modes have their shift for that direction.", "Wavevectors q are in the reciprocal axes of the conventional cell. After ≡ comes the shortest equivalent one.", "The remaining notes are on the crystal's structure and ground state.", "Without a U, the gap in r²SCAN+rVV10 of a compound with moments on an open d shell can be several times too narrow.", "r²SCAN+rVV10 can choose the wrong magnetic order, or give one to a crystal that really has none."], "caution": "Some of these results are doubtful; see the notes after them.", "structure": {"cell": {"a": 6.319, "b": 10.925, "c": 13.271, "beta": 98.62}, "sites": [["Ag", "8f", 0.0413, 0.082, 0.3657], ["Mn", "4e", 0, 0.4176, 0.25], ["P", "8f", 0.0301, 0.2507, 0.8355], ["S", "8f", 0.064, 0.4179, 0.62], ["S", "8f", 0.1505, 0.1127, 0.6179], ["S", "8f", 0.1506, 0.2777, 0.1231]], "relaxed_in": "r²SCAN+rVV10", "starting_structure": "a guess, made by putting other elements into another crystal's structure, and relaxing or resizing it with learned potentials"}, "values": {"has_imaginary_modes": false, "highest_frequency_cm-1": 582, "optical_frequencies_at_gamma_cm-1": [21, 21, 24, 25, 50, 51, 52, 54, 57, 59, 78, 96, 96, 98, 100, 134, 137, 138, 139, 141, 141, 156, 158, 160, 165, 181, 182, 189, 191, 196, 206, 207, 209, 212, 213, 228, 229, 237, 242, 288, 291, 291, 293, 294, 299, 303, 305, 305, 308, 363, 364, 438, 444, 543, 543, 545, 545, 548, 549, 552, 553, 553, 554], "highest_longitudinal_frequency_at_gamma_cm-1": 577, "frequencies_at_zone_boundary_cm-1": {"q = (0, 0, 1/2)": [15, 15, 18, 18, 23, 23, 51, 51, 52, 52, 56, 56, 59, 59, 96, 96, 99, 99, 135, 135, 139, 139, 142, 142, 157, 157, 162, 162, 182, 182, 190, 190, 202, 202, 209, 209, 212, 212, 229, 229, 239, 239, 290, 290, 292, 292, 300, 300, 304, 304, 308, 308, 363, 363, 444, 444, 543, 543, 545, 545, 549, 549, 552, 552, 554, 554], "q = (1/2, 1/2, 0)": [17, 22, 56, 57, 57, 59, 59, 61, 64, 64, 66, 66, 72, 78, 92, 94, 109, 110, 123, 124, 143, 144, 149, 150, 163, 166, 186, 189, 195, 196, 197, 198, 207, 209, 216, 217, 225, 226, 228, 230, 241, 243, 266, 266, 281, 282, 290, 291, 293, 294, 295, 296, 360, 361, 435, 436, 543, 543, 551, 553, 558, 559, 561, 563, 578, 580], "q = (1, 0, 0) ≡ (0, 1, 0)": [17, 21, 54, 56, 57, 58, 59, 63, 63, 64, 66, 66, 72, 79, 91, 100, 103, 108, 122, 127, 143, 144, 145, 154, 166, 167, 181, 184, 191, 194, 202, 203, 207, 211, 217, 218, 225, 227, 228, 231, 243, 246, 262, 266, 282, 285, 286, 288, 294, 295, 295, 295, 360, 362, 434, 435, 542, 544, 549, 558, 560, 561, 563, 565, 570, 580], "q = (1/2, 1/2, 1/2)": [19, 20, 54, 56, 57, 58, 60, 63, 64, 64, 65, 67, 72, 77, 89, 96, 109, 110, 122, 125, 144, 144, 148, 153, 160, 169, 186, 189, 194, 195, 197, 198, 203, 212, 216, 216, 225, 226, 228, 230, 241, 244, 264, 268, 282, 282, 290, 292, 293, 294, 295, 296, 359, 362, 435, 436, 542, 544, 550, 555, 556, 560, 563, 563, 575, 582], "q = (1, 0, 1/2) ≡ (0, 1, 1/2)": [20, 20, 57, 57, 58, 58, 60, 60, 64, 64, 66, 66, 75, 75, 95, 95, 104, 104, 126, 126, 143, 143, 149, 149, 167, 167, 182, 182, 192, 192, 204, 204, 207, 207, 217, 217, 226, 226, 229, 229, 244, 244, 265, 265, 283, 283, 288, 288, 294, 294, 295, 295, 361, 361, 435, 435, 543, 543, 552, 552, 561, 561, 563, 563, 576, 576]}, "dispersion_cm-1": {"(ζ, 0, 0)": {"ζ = 0": [0, 0, 0, 21, 21, 24, 25, 50, 51, 52, 54, 57, 59, 78, 96, 97, 98, 100, 136, 137, 138, 139, 141, 142, 156, 158, 161, 165, 182, 189, 191, 191, 196, 207, 207, 209, 212, 213, 229, 230, 237, 242, 290, 291, 291, 293, 294, 299, 303, 305, 305, 308, 363, 364, 438, 444, 543, 543, 545, 545, 548, 549, 553, 553, 554, 576], "ζ = 1/2*": [17, 22, 55, 56, 57, 57, 61, 62, 63, 64, 65, 67, 70, 78, 97, 99, 105, 106, 120, 121, 142, 143, 153, 154, 157, 158, 185, 187, 196, 197, 200, 200, 207, 210, 216, 218, 224, 224, 230, 232, 242, 243, 265, 267, 283, 284, 290, 290, 293, 294, 295, 295, 359, 362, 435, 437, 543, 543, 550, 555, 558, 560, 562, 566, 575, 578], "ζ = 1": [17, 21, 54, 56, 57, 58, 59, 63, 63, 64, 66, 66, 72, 79, 91, 100, 103, 108, 122, 127, 143, 144, 145, 154, 166, 167, 181, 184, 191, 194, 202, 203, 207, 211, 217, 218, 225, 227, 228, 231, 243, 246, 262, 266, 282, 285, 286, 288, 294, 295, 295, 295, 360, 362, 434, 435, 542, 544, 549, 558, 560, 561, 563, 565, 570, 580]}, "(0, ζ, 0)": {"ζ = 0": [0, 0, 0, 21, 21, 24, 25, 50, 51, 52, 54, 57, 59, 78, 96, 96, 99, 100, 134, 137, 139, 141, 141, 141, 156, 158, 160, 165, 181, 182, 191, 195, 197, 206, 207, 209, 212, 218, 229, 229, 237, 242, 287, 291, 291, 294, 296, 299, 304, 305, 305, 308, 363, 364, 438, 444, 543, 545, 545, 546, 548, 551, 552, 553, 554, 574], "ζ = 1/2*": [14, 21, 35, 43, 48, 56, 57, 58, 59, 62, 65, 67, 68, 80, 96, 97, 105, 107, 119, 125, 139, 140, 141, 147, 159, 161, 171, 172, 191, 192, 194, 194, 202, 210, 211, 214, 215, 217, 232, 234, 239, 244, 276, 280, 286, 290, 291, 292, 299, 300, 301, 301, 361, 363, 436, 438, 544, 545, 547, 553, 554, 557, 557, 559, 563, 577], "ζ = 1": [17, 21, 54, 56, 57, 58, 59, 63, 63, 64, 66, 66, 72, 79, 91, 100, 103, 108, 122, 127, 143, 144, 145, 154, 166, 167, 181, 184, 191, 194, 202, 203, 207, 211, 217, 218, 225, 227, 228, 231, 243, 246, 262, 266, 282, 285, 286, 288, 294, 295, 295, 295, 360, 362, 434, 435, 542, 544, 549, 558, 560, 561, 563, 565, 570, 580]}, "(0, 0, ζ)": {"ζ = 0": [0, 0, 0, 21, 24, 25, 32, 51, 51, 52, 54, 57, 59, 78, 96, 96, 98, 100, 134, 137, 138, 139, 141, 141, 156, 158, 160, 165, 181, 182, 189, 191, 196, 206, 207, 209, 212, 213, 229, 229, 237, 242, 289, 291, 291, 293, 299, 300, 303, 305, 306, 308, 363, 364, 443, 444, 543, 543, 545, 545, 548, 549, 552, 553, 553, 554], "ζ = 1/4*": [8, 9, 18, 22, 22, 23, 39, 51, 51, 52, 53, 57, 59, 72, 96, 96, 98, 99, 134, 136, 139, 139, 141, 142, 156, 158, 161, 164, 181, 182, 189, 191, 198, 204, 208, 209, 212, 213, 228, 229, 238, 241, 289, 291, 291, 293, 299, 300, 303, 304, 307, 308, 363, 363, 443, 444, 543, 543, 545, 545, 548, 549, 552, 553, 553, 554], "ζ = 1/2": [15, 15, 18, 18, 23, 23, 51, 51, 52, 52, 56, 56, 59, 59, 96, 96, 99, 99, 135, 135, 139, 139, 142, 142, 157, 157, 162, 162, 182, 182, 190, 190, 202, 202, 209, 209, 212, 212, 229, 229, 239, 239, 290, 290, 292, 292, 300, 300, 304, 304, 308, 308, 363, 363, 444, 444, 543, 543, 545, 545, 549, 549, 552, 552, 554, 554]}}, "density_of_states": {"bin_width_cm-1": 40, "percent_of_modes": [4, 17, 7, 10, 10, 13, 5, 13, 1, 2, 3, 0, 0, 10, 5]}, "mean_frequency_cm-1": 238, "mean_frequency_by_element_cm-1": {"Ag": 77, "Mn": 138, "P": 401, "S": 255}, "debye_temperature_of_the_mean_frequency_K": 457, "widest_gap_cm-1": 98, "branch_groups": [{"branches": 42, "range_cm-1": [0, 246], "kinetic_energy_percent": {"S": 50, "Ag": 28, "Mn": 13}}, {"branches": 10, "range_cm-1": [261, 308], "kinetic_energy_percent": {"S": 83, "P": 10}}, {"branches": 2, "range_cm-1": [358, 364], "kinetic_energy_percent": {"S": 78, "P": 21}}, {"branches": 2, "range_cm-1": [434, 444], "kinetic_energy_percent": {"S": 76, "P": 24}}, {"branches": 10, "range_cm-1": [542, 582], "kinetic_energy_percent": {"P": 65, "S": 35}}], "zero_point_energy_meV_per_atom": 44.3, "vibrational_free_energy_meV_per_atom": {"50 K": 43, "100 K": 39, "200 K": 22, "298 K": -5, "600 K": -128, "1000 K": -349}, "vibrational_entropy_J_per_K_mol_atoms": {"50 K": 4.6, "100 K": 11.2, "200 K": 22.3, "298 K": 30.5, "600 K": 46.6, "1000 K": 59.0}, "isochoric_heat_capacity_J_per_K_mol_atoms": {"50 K": 6.6, "100 K": 12.7, "200 K": 19.1, "298 K": 21.7, "600 K": 24.0, "1000 K": 24.6}, "isochoric_specific_heat_at_298_K_J_per_g_K": 0.454, "mean_on_site_force_constant_N_per_m": {"Ag": 61, "Mn": 74, "P": 356, "S": 155}, "rms_displacement_along_one_axis_at_298_K_Å": {"Ag": 0.212, "Mn": 0.12, "P": 0.097, "S": 0.112}, "rms_displacement_along_one_axis_at_0_K_Å": {"Ag": 0.057, "Mn": 0.052, "P": 0.047, "S": 0.054}, "rms_displacement_by_axis_at_298_K_Å": {"Ag": {"a": 0.125, "b": 0.126, "c": 0.319}, "Mn": {"a": 0.115, "b": 0.109, "c": 0.132}, "P": {"a": 0.088, "b": 0.088, "c": 0.113}, "S": {"a": 0.102, "b": 0.102, "c": 0.13}}}, "ground_state": {"method": "r²SCAN+rVV10", "program": "dft", "energy_above_hull_meV_per_atom": 0, "magnetic_order": "antiferromagnetic"}, "notes_on_the_results": {"notes": ["The zone's boundary is listed only where a wave doubles the cell. The softest mode there has 45% of its kinetic energy on Ag, 34% on S and 11% on P.", "The displacements are rough, since they rest on long waves that slide layers, chains or molecules past one another.", "The forces are those of its calculated antiferromagnetic order at 0 K."]}, "run_times": {"this_property": ["r²SCAN+rVV10 single point, 152 runs (spin-polarised): from 30 s (44 atoms, 32 k-points) to 2.1 min (88 atoms, 16 k-points) on 16 vCPUs (AMD EPYC), summing to 3.5 h.", "PBEsol+U single point (44 atoms, 16 k-points, spin-polarised): 13 s on 16 vCPUs (AMD EPYC).", "PBEsol+U relaxation, 2 runs (44 atoms, spin-polarised): 40 s (54 k-points, 2 steps) and 70 s (16 k-points, 9 steps) on 16 vCPUs (AMD EPYC).", "PBEsol+U single point with band energies, 3 runs (44 atoms, 54 k-points, spin-polarised): from 37 s (bands at 10 k-points) to 67 s (bands at 63 k-points) on 16 vCPUs (AMD EPYC), summing to 2.4 min.", "PBEsol+U DFPT permittivity and Born charges with their ground state (44 atoms, 20 k-points, further k-points of its own for the field's response, spin-polarised): 7.1 min on 16 vCPUs (AMD EPYC).", "phonopy, phonon spectrum and thermal properties from given force constants (22 atoms): 5 s on 4 vCPUs (AMD EPYC).", "phonopy, phonon density of states from given force constants (22 atoms): 3 s on 4 vCPUs (AMD EPYC).", "phonopy, phonon dispersion from given force constants (22 atoms): 1 s on 4 vCPUs (AMD EPYC).", "Together these used 59 vCPU-hours."]}}